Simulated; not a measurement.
{"formula": "Er5Ni2In4", "space_group": "Pbam", "property": "plasma frequency and Fermi velocity", "method": {"name": "r²SCAN", "program": "Our DFT code and BoltzTraP2 26.3.1", "known_error": "In our tests on 28 metals, its plasma frequencies missed the measured ones by 13% in the median and were mostly too high, most of all in the magnets Fe and FeSn, at 1.7 and 2.6 times the measured."}, "notes": ["BoltzTraP2 interpolated the bands from 546 irreducible k-points. The sums over the Fermi surface are at 300 K, without spin–orbit coupling. The plasma frequency is Drude's, unscreened. All electrons are taken to have one mean free path λ, which isn't calculated. Correlations that make electrons heavier are left out.", "The remaining notes are on the crystal's structure and ground state.", "Er is calculated as trivalent, with its 4f electrons held in the core, so their moment and levels are left out. Its PAW file is pslibrary's, regenerated with an added f projector that was set by agreement with VASP."], "values": {"plasma_frequency_eV": 3.01, "rms_fermi_velocity_1e5_m_per_s": 3.61, "resistivity_times_mean_free_path_1e-16_ohm_m2": 21.8, "lowest_plasma_frequency_eV": 1.75, "highest_plasma_frequency_eV": 4.23, "resistivity_times_mean_free_path_along_best_axis_1e-16_ohm_m2": 12.6, "resistivity_times_mean_free_path_along_worst_axis_1e-16_ohm_m2": 49.5}, "structure": {"cell": {"a": 7.857, "b": 17.705, "c": 3.553}, "sites": [["Er", "2a", 0, 0, 0], ["Er", "4g", 0.1163, 0.4123, 0], ["Er", "4g", 0.2534, 0.7218, 0], ["Ni", "4h", 0.0263, 0.3045, 0.5], ["In", "4h", 0.0724, 0.8478, 0.5], ["In", "4h", 0.2065, 0.5696, 0.5]], "relaxed_in": "r²SCAN", "starting_structure": "a calculated one from the Materials Project"}, "ground_state": {"method": "r²SCAN", "program": "our DFT code", "energy_above_hull_meV_per_atom": 0, "magnetic_order_without_4f_moments": "none"}, "notes_on_the_results": {"notes": ["The plasma frequency is 4.23 eV along c, 2.48 along a and 1.75 along b, with a root mean square of 3.01. On their own k-mesh, these sums have 0.60 states per eV and atom at the Fermi level.", "The resistivity times λ is 12.6 × 10⁻¹⁶ Ω m² along c, 26.3 along a and 49.5 along b, with a harmonic mean of 21.8."]}, "run_times": {"this_property": ["Our DFT code, r²SCAN single point with band energies, 7 runs (22 atoms, 108 k-points): from 37 s (bands at 42 k-points) to 84 s (bands at 546 k-points) on 16 vCPUs, summing to 7.2 min.", "BoltzTraP2, band interpolation and Boltzmann transport, 4 runs (22 atoms, 14 bands): from 3 s (42 irreducible k-points) to 4 s (546 irreducible k-points) on 4 vCPUs (AMD EPYC), summing to 14 s.", "Together these used 1.9 vCPU-hours."]}}